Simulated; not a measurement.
{"formula": "VNi2Pt2", "space_group": "C2/m", "property": "Bader charges", "method": {"name": "r²SCAN, with Bader's analysis of the density", "program": "our DFT code", "known_error": "In our tests on over 100 crystals, our DFT code's and VASP's mean charges of an element differed by 0.01 e in the median, and by about 0.3 e at most, in perchlorates, where our DFT code's match a calculation with all the electrons."}, "notes": ["A Bader charge is not an oxidation state: in a salt it's usually smaller, and in an alloy it also counts how the atoms share the space.", "Our own script averages the atoms' charges, and gives any maximum of the density on a bond between two like atoms of a non-metal or metalloid to those atoms.", "Electrons between the atoms, as in an electride, count as an atom's unless the density has a maximum there.", "The values leave out spin–orbit coupling."], "caution": "The crystal's structure or ground state is in some doubt; see the notes after the results.", "structure": {"cell": {"a": 8.368, "b": 3.678, "c": 5.855, "beta": 134.2}, "sites": [["V", "2a", 0, 0, 0], ["Ni", "4i", 0.2021, 0, 0.8136], ["Pt", "4i", 0.4076, 0, 0.6149]], "relaxed_in": "r²SCAN", "starting_structure": "a calculated one from the Alexandria database"}, "values": {"mean_charges_e": {"V": 1.33, "Ni": 0.06, "Pt": -0.72}, "mean_basin_volumes_Å3": {"V": 9.0, "Ni": 10.8, "Pt": 17.0}}, "ground_state": {"method": "r²SCAN", "program": "our DFT code", "energy_above_hull_meV_per_atom": 68, "magnetic_order": "ferrimagnetic"}, "notes_on_the_results": {"notes": ["The remaining notes are on the crystal's structure and ground state.", "DFT often gives a metal weak moments that the real one lacks, so this one's may not be real."]}, "run_times": {"this_property": ["Our DFT code, r²SCAN single point with Bader charges (5 atoms, 1,296 k-points, spin-polarised): 41 s on 16 vCPUs (AMD EPYC)."]}}